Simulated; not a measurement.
{"formula": "PbCrO(BO3)", "space_group": "Pnma", "property": "surface energy and band edges", "of": {"face": "(1 0 1)", "termination": "O, with B at 1.33 Å, Pb at 1.62 Å, 2 O at 2.00 Å, Pb at 2.36 Å and O at 2.74 Å beneath it as cut"}, "method": {"name": "r²SCAN+U (U = 1 eV on Cr) on a slab, with HSE06 for the band edges that are marked so", "program": "dft", "known_error": "Magnets with a gap are untested, and on ten faces of other crystals ionisation energies were on average 0.8 eV too low in r²SCAN and 0.4 eV off in HSE06, and up to 1.7 and 1.1 too low. No slab in those tests had a U."}, "notes": ["The slab was started in the crystal's magnetic order, and no other was tried at the face.", "The band edges are the crystal's own, and leave out the face's states in the gap.", "The moments are sizes, for each element's outermost atoms, however deep those lie. Each is within a sphere whose radius is about 0.4 of its atom's shortest bond, so a change in that bond at the face changes the value by that alone.", "The cut isn't flat, but goes round some atoms.", "The cut breaks 6.2 Cr–O (2.05 Å) and 3.1 Pb–O (2.32 Å) bonds per nm², for the two new faces together.", "With a U, the d or f electrons at a face may have several states, and no other was sought.", "The slab is bare and stoichiometric. A learned potential (PET-OMat) chose its cut and starting positions, from which r²SCAN+U relaxed it, with its middle held. A reconstruction may have been missed.", "The remaining notes are on the crystal's structure and ground state.", "In our tests on oxides, the gap in r²SCAN with a U missed measured ones by 0.5 eV on average, and was about as often too wide as too narrow.", "With spin–orbit coupling a gap in r²SCAN+U is usually too narrow, so it needn't be nearer the real one than the gap without.", "r²SCAN+U can choose the wrong magnetic order, or give one to a crystal that really has none."], "caution": "Some of these results are doubtful; see the notes after them.", "structure": {"cell": {"a": 7.079, "b": 5.974, "c": 8.087}, "sites": [["Pb", "4c", 0.0698, 0.25, 0.3654], ["Cr", "4a", 0, 0, 0], ["B", "4c", 0.276, 0.25, 0.7652], ["O", "4c", 0.1688, 0.25, 0.9084], ["O", "4c", 0.3973, 0.25, 0.3772], ["O", "8d", 0.1695, 0.5501, 0.195]], "relaxed_in": "r²SCAN+U (U = 1 eV on Cr)", "starting_structure": "a measured one from the Crystallography Open Database", "slab": {"atoms": 84, "thickness_A": 16.0, "surface_cell": {"a": 5.97, "b": 10.75, "gamma": 90.0}}}, "values": {"surface_energy_J_per_m2": 1.0, "ionisation_energy_eV": 5.85, "electron_affinity_eV": 3.39, "ionisation_energy_hse06_eV": 6.56, "electron_affinity_hse06_eV": 3.16, "gap_at_face_eV": 0.94, "filled_surface_states_above_valence_top_eV": 0.57, "empty_surface_states_below_conduction_bottom_eV": 0.95, "tensile_surface_stress_averaged_over_directions_N_per_m": 0.6, "outer_atoms_move_out_from_slab_middle_A": {"O": -1.03}, "moment_within_spheres_of_topmost_atoms_μB": {"Cr": 2.37}, "their_moment_within_spheres_in_the_crystal_μB": {"Cr": 2.4}}, "ground_state": {"method": "r²SCAN+U", "program": "dft", "energy_above_hull_meV_per_atom": 0, "magnetic_order": "antiferromagnetic"}, "notes_on_the_results": {"notes": ["Relaxing moves O atoms by up to 1.4 Å, so the values are of a face that has rearranged, and may no longer end as it was cut.", "The surface stress isn't converged with thickness: a thinner slab gives 0.3 N/m.", "The values leave out spin–orbit coupling, which takes the crystal's gap from 2.46 to 2.27 eV, and can move both band edges.", "Another cut of this face gives 0.82 J/m²."]}, "run_times": {"this_property": ["The learned potential PET-OMat, first guess at the structure, which DFT may not use (28 atoms): 14 s on 4 vCPUs (AMD EPYC).", "The learned potential PET-OMat, screening and relaxations of candidate slabs, 4 runs: from 98 s (at most 96 atoms, 1 face) to 7.7 min (at most 96 atoms, 8 faces) on 16 vCPUs (AMD EPYC), summing to 17 min.", "r²SCAN+U relaxation in a fixed cell, 8 runs (spin-polarised, cell with vacuum): from 50 s (56 atoms, 6 k-points, 6 steps) to 94 s (84 atoms, 6 k-points, 7 steps) on 16 vCPUs (AMD EPYC), summing to 8.9 min.", "r²SCAN+U single point, 15 runs (spin-polarised): from 7 s (28 atoms, 36 k-points) to 90 s (84 atoms, 12 k-points, cell with vacuum) on 16 vCPUs (AMD EPYC), summing to 10 min.", "r²SCAN+U single point with band energies, 4 runs (84 atoms, spin-polarised, cell with vacuum): from 2.0 min (8 k-points, bands at 18 k-points) to 2.5 min (12 k-points, bands at 22 k-points) on 16 vCPUs (AMD EPYC), summing to 9.0 min.", "r²SCAN+U single point with band energies (28 atoms, 24 k-points, bands at 1 k-point, spin-polarised): 45 s on 4 vCPUs (Intel Xeon).", "HSE06 single point with band energies (28 atoms, 24 k-points, bands at 3 k-points, spin-polarised): 62 s on 16 vCPUs (AMD EPYC).", "HSE06 single point, 4 runs (56 atoms, 6 k-points, spin-polarised, cell with vacuum): 2.8 to 5.5 min each on 16 vCPUs, summing to 16 min.", "Together these used 17 vCPU-hours.", "These runs were for 4 cuts of its faces together."]}}